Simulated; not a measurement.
{"formula": "LaCuSe2", "space_group": "P2_1/c", "property": "point defect", "of": {"defect": "Mg on Cu's site"}, "method": {"name": "HSE06 supercell at one k-point, with the atoms held where r²SCAN left them after a search in PBEsol, and corrected for its size", "program": "VASP 6.6.1, with our DFT code for the band gap and the permittivities, and pydefect 0.10.1 for the correction"}, "notes": ["Charges from +1 to −1 were calculated, in a supercell of 48 atoms whose images lie 10.2 Å apart. There, at one mean-value k-point, away from Γ, VASP relaxed ten defect structures with PBEsol, and then, with r²SCAN, the best at each charge that the defect held. A relaxation stops, often at its first step in the second functional, once it is predicted to gain under 4 meV more in the first or 8 meV in the second, and that gain is counted. One that runs out of steps may have up to 50 meV left. The size correction (after Kumagai and Oba) uses a static permittivity of 17 to 21 by axis.", "Only the nearest neighbours are listed, so longer bonds may be left out.", "A shallow level's depth isn't the hybrid's own, since the model takes its mass and permittivity from the study in r²SCAN.", "The remaining notes are on the crystal's structure and ground state.", "r²SCAN puts Cu's and Ag's filled d levels too high, so such a compound's gap is typically 0.6 to 1.1 eV too narrow, and can close."], "caution": "Some of these results are doubtful; see the notes after them.", "structure": {"cell": {"a": 6.853, "b": 7.596, "c": 7.24, "beta": 97.26}, "sites": [["La", "4e", 0.191, 0.0503, 0.2999], ["Cu", "4e", 0.4314, 0.6571, 0.452], ["Se", "4e", 0.0901, 0.7249, 0.4985], ["Se", "4e", 0.4088, 0.1144, 0.7229]], "relaxed_in": "r²SCAN", "starting_structure": "a measured one from the Crystallography Open Database"}, "values": {"host_band_gap_eV": 1.72, "stable_charges": [1, 0], "further_charges_may_be_stable": true, "transition_levels": [{"charges": "+1/0", "above_valence_band_eV": 1.71, "below_conduction_band_eV": 0.02, "kind": "shallow donor"}]}, "ground_state": {"method": "r²SCAN", "program": "our DFT code", "energy_above_hull_meV_per_atom": 0, "magnetic_order": "none"}, "notes_on_the_results": {"notes": ["VASP then ran HSE06 on two of the defect's structures and on the perfect cell, with the atoms held. Those are the states that were stable in r²SCAN or might become so, and the hybrid hasn't tested any other charge. The valence-band top is the perfect cell's highest level, moved by r²SCAN's step from its k-point to the true top, and the gap of 1.7 eV is HSE06's by our DFT code.", "As the Fermi level rises through the gap, the defect's charge goes from +1 to 0. (+1/0) is shallow: no deeper state of its electron was found, and a hydrogen-like model with a calculated band mass of 0.43 free-electron masses binds it by roughly 0.016 eV. No negative state was found to be stable in the gap.", "Counting from the valence-band top, the study from r²SCAN's energies, in the same gap, has (+1/0) shallow, about 0.016 eV from the conduction-band bottom by a hydrogen-like model.", "At a charge of +1, it has 4 Se at 2.48 to 2.64 Å and 1 Cu at 2.89 Å, where Cu had 4 Se at 2.46 to 2.64 Å and 1 Cu at 2.63 Å, and lies 0.3 Å off the site.", "In HSE06 some of the charge is in a band at a charge of 0, so that state is left out.", "Much of the conduction-band bottom lies on La, whose 4f levels r²SCAN misplaces, so the defect's levels are less sure than usual. At a charge of −1 the extra electrons spread widely from each of the search's usual starting structures that settled in PBEsol, whose conduction band lies too low. So four distorted starting structures were relaxed again at a k-point where that band lies 0.21 eV higher. None gave a settled structure with those electrons localised in the gap. A DX centre isn't ruled out.", "These further numbers aren't settled. A state at a charge of 0 isn't counted, since some of the charge is in a band. If it is counted, then by HSE06's own states, at +1 and 0, (+1/0) lies 0.13 eV inside the conduction band. The energy of so spread an electron depends on the cell. At its one k-point, the perfect crystal's lowest empty level lies 0.38 eV above the conduction-band bottom, and the electron gains up to 0.12 eV by exchange with itself."], "on_the_method": {"known_error": "Twenty donors' levels were 0.13 eV from measured ones on average, but the eight deeper than 0.1 eV were 0.3 off and the worst 1.2."}}, "run_times": {"this_property": ["Our DFT code, r²SCAN single point (16 atoms, 36 k-points): 19 s on 4 vCPUs (AMD EPYC).", "Our DFT code, HSE06 single point with band energies (16 atoms, 40 k-points, bands at 1 k-point): 4.7 min on 16 vCPUs (AMD EPYC).", "Our DFT code, r²SCAN single point with band energies (16 atoms, 60 k-points, bands at 4 k-points): 26 s on 4 vCPUs (AMD EPYC).", "Our DFT code, r²SCAN DFPT Γ-point phonons, permittivity and Born charges with their ground state (16 atoms, 60 k-points, further k-points of its own for the field's response): 4.2 min on 16 vCPUs (AMD EPYC).", "pydefect, finite-size charge corrections, 10 runs: 2 to 4 s each on 4 vCPUs (AMD EPYC), summing to 33 s.", "Its runs, timed or not, include those on the perfect crystal, and the semilocal search for the defect's structures."]}}